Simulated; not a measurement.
{"material": "Pb(111) on ZrN(110) (rock salt structure)", "family": "metal films on conducting carbides and nitrides", "design": {"metal": "Pb(111)", "substrate": "ZrN(110)"}, "interface": "Pb(111) on ZrN(110) (rock salt structure)", "metal_structure": "fcc", "model": "A clean film on a clean face, at 0 K. It is strained to a common cell with at least six of its atoms to a layer, and never to a smaller one or a multiple of that, even where the two lattices match, so it usually meets the face at many different sites. The work of adhesion is the work to part them, or twice the metal's surface energy if that is less. The contact angle follows from it by the Young–Dupré equation.", "method": "r²SCAN+rVV10 with PAW at 450 eV, in the DFT code. The learned potential PET-MAD searched for the face's reconstruction and the film's placing, and DFT relaxed the lowest that it found, with the ceramic's lower half held and the film's outer layers rigid. There is no dipole correction. Each material's crystal and surface energy, and an insulator's band edges, were calculated once beforehand, and aren't among this design's timed runs.", "check_against_measurements": {"summary": "The work of adhesion was compared with published wetting, mostly read at second hand (Samsonov 1980, Xiao 1996, Nicholas 1998, Frage 2002, and others). Nearly all is of liquid drops, whose works were divided by 0.78, the median ratio of the liquids' measured tensions to the calculated surface energies. Only six pairs on these crystals were scored, too few for a verdict. Changes between Ag, Cu, Co and Ni on TiN were 0.89 J/m² off, against 1.68 for predicting none. The one change of substrate was 2.7 J/m² off, against a single doubtful angle for Co on ZrN, so the least change is supported only for a change of metal. On TiN and TiC, Ag, Cu, Co and Sn came out 0.5 to 1.2 J/m² too high. Pairs that reacted in the laboratory or were disputed were left out, though some are allowed here, such as Co on TiC. The angle was not scored, and the height is unchecked. Those six are all on the rock salt structure. Two that were found later, Cu on Mo₂C and Ag on Ti₂SnC, were missed by 0.1 and 0.2 J/m². The second was calculated to wet fully, so its value is just twice silver's surface energy. The other structures are unchecked, as are films of Sb, Bi and compounds.", "properties": {"work of adhesion": {"bar": "missed, with an error in a change of 1.30 J/m² where at most 0.45 was allowed, on 4 independent changes where 8 were needed", "least_change_taken_as_resolved": "1.5 J/m²"}}}, "caution": "Some of these results are doubtful; see the notes after them.", "work_of_adhesion_J_per_m2": 0.93, "work_to_part_J_per_m2": 1.8, "work_to_part_before_sides_relax_J_per_m2": 2.09, "work_to_part_by_PET_MAD_J_per_m2": 1.48, "given_back_as_sides_relax_J_per_m2": {"film": 0.2, "ceramic": 0.09}, "contact_angle_degrees": 0, "metal_surface_energy_J_per_m2": 0.47, "ceramic_surface_energy_mean_of_both_faces_J_per_m2": 3.06, "first_layer_above_highest_ceramic_atom_angstrom": 2.55, "first_layer_to_nearest_ceramic_atom": {"Pb–Zr": {"least_angstrom": 3.06, "mean_angstrom": 3.2, "film_atoms": 11, "film_atoms_near_the_least": 10, "near_means_within_angstrom": 0.35}, "Pb–N": {"least_angstrom": 2.55, "mean_angstrom": 3.3, "film_atoms": 11, "film_atoms_near_the_least": 3, "near_means_within_angstrom": 0.35}}, "in_the_top_angstrom_of_a_cell_of_the_bare_face": "1 N and 1 Zr", "area_angstrom2": 118.5, "film_principal_strains": [0.0398, -0.0249], "angle_as_laid_between_film_shortest_in_plane_bond_and_face_shortest_repeat_degrees": 13.3, "k_mesh": [3, 2, 1], "structure_relaxed_by_PET_MAD": {"cell_angstrom": [[0.0, 9.154, 0.0], [-12.946, 0.0, 0.0], [0.0, 0.0, 30.479]], "elements": ["Zr", "Zr", "Zr", "Zr", "Zr", "Zr", "Zr", "Zr", "N", "N", "N", "N", "N", "N", "N", "N", "Zr", "Zr", "Zr", "Zr", "Zr", "Zr", "Zr", "Zr", "N", "N", "N", "N", "N", "N", "N", "N", "Zr", "Zr", "Zr", "Zr", "Zr", "Zr", "Zr", "Zr", "N", "N", "N", "N", "N", "N", "N", "N", "Zr", "Zr", "Zr", "Zr", "Zr", "Zr", "Zr", "Zr", "N", "N", "N", "N", "N", "N", "N", "N", "Zr", "Zr", "Zr", "Zr", "Zr", "Zr", "Zr", "Zr", "N", "N", "N", "N", "N", "N", "N", "N", "Zr", "Zr", "Zr", "Zr", "Zr", "Zr", "Zr", "Zr", "N", "N", "N", "N", "N", "N", "N", "N", "Pb", "Pb", "Pb", "Pb", "Pb", "Pb", "Pb", "Pb", "Pb", "Pb", "Pb", "Pb", "Pb", "Pb", "Pb", "Pb", "Pb", "Pb", "Pb", "Pb", "Pb", "Pb", "Pb", "Pb", "Pb", "Pb", "Pb", "Pb", "Pb", "Pb", "Pb", "Pb", "Pb", "Pb", "Pb", "Pb", "Pb", "Pb", "Pb", "Pb", "Pb", "Pb", "Pb", "Pb"], "positions_angstrom": [[-8.09, 2.29, 5.529], [-8.09, 6.868, 5.529], [-4.854, 2.29, 5.529], [-4.854, 6.868, 5.529], [-1.617, 2.29, 5.529], [-1.617, 6.868, 5.529], [-11.327, 2.29, 5.529], [-11.327, 6.868, 5.529], [-8.091, 0.0, 5.5], [-8.091, 4.578, 5.5], [-4.854, 0.0, 5.5], [-4.854, 4.578, 5.5], [-1.617, 0.0, 5.5], [-1.617, 4.578, 5.5], [-11.327, 0.0, 5.5], [-11.327, 4.578, 5.5], [-9.708, 0.001, 6.931], [-9.708, 4.578, 6.931], [-6.472, 0.001, 6.931], [-6.472, 4.578, 6.931], [-3.235, 0.001, 6.931], [-3.235, 4.578, 6.931], [-12.945, 0.001, 6.931], [-12.945, 4.578, 6.931], [-9.709, 2.29, 6.994], [-9.709, 6.867, 6.994], [-6.472, 2.29, 6.994], [-6.472, 6.867, 6.994], [-3.236, 2.29, 6.994], [-3.236, 6.867, 6.994], [-12.945, 2.29, 6.994], [-12.945, 6.867, 6.994], [-8.091, 2.289, 8.634], [-8.091, 6.866, 8.634], [-4.855, 2.289, 8.634], [-4.855, 6.866, 8.634], [-1.618, 2.289, 8.634], [-1.618, 6.866, 8.634], [-11.328, 2.289, 8.634], [-11.328, 6.866, 8.634], [-8.091, 0.0, 8.634], [-8.091, 4.577, 8.634], [-4.855, 0.0, 8.634], [-4.855, 4.577, 8.634], [-1.618, 0.0, 8.634], [-1.618, 4.577, 8.634], [-11.328, 0.0, 8.634], [-11.328, 4.577, 8.634], [-9.711, 0.007, 10.276], [-9.709, 4.573, 10.276], [-6.474, 0.007, 10.286], [-6.471, 4.574, 10.286], [-3.243, 0.008, 10.286], [-3.241, 4.573, 10.288], [-0.007, 0.008, 10.276], [-0.005, 4.573, 10.28], [-9.703, 2.289, 10.257], [-9.699, 6.866, 10.248], [-6.467, 2.29, 10.277], [-6.483, 6.867, 10.26], [-3.243, 2.29, 10.278], [-3.228, 6.866, 10.262], [-0.008, 2.29, 10.259], [-0.013, 6.866, 10.249], [-8.075, 2.291, 11.972], [-8.119, 6.868, 11.968], [-4.858, 2.292, 12.005], [-4.86, 6.87, 11.946], [-1.644, 2.291, 11.976], [-1.597, 6.865, 11.97], [-11.331, 2.29, 11.944], [-11.334, 6.866, 11.888], [-8.094, -0.0, 11.957], [-8.093, 4.578, 11.954], [-4.859, -0.003, 11.966], [-4.853, 4.583, 11.971], [-1.622, -0.001, 11.954], [-1.614, 4.576, 11.963], [-11.332, 0.006, 11.937], [-11.328, 4.568, 11.944], [-9.73, 0.035, 13.508], [-9.724, 4.535, 13.516], [-6.485, -0.041, 13.533], [-6.484, 4.642, 13.528], [-3.235, -0.055, 13.531], [-3.233, 4.641, 13.538], [-12.94, 0.031, 13.509], [-12.932, 4.526, 13.529], [-9.706, 2.288, 13.342], [-9.749, 6.871, 13.341], [-6.475, 2.276, 13.416], [-6.483, 6.867, 13.329], [-3.239, 2.29, 13.418], [-3.231, 6.864, 13.33], [-12.949, 2.301, 13.349], [-12.91, 6.871, 13.345], [-14.505, 8.505, 16.192], [-14.369, 14.241, 16.285], [-11.46, 9.871, 16.208], [-17.862, 8.57, 16.236], [-17.724, 5.253, 16.227], [-16.074, 11.408, 15.916], [-21.224, 8.738, 16.211], [-21.102, 5.388, 16.2], [-19.593, 11.54, 15.946], [-24.292, 6.839, 15.355], [-24.075, 12.932, 16.26], [-14.615, 9.786, 19.1], [-13.481, 6.477, 19.183], [-12.316, 12.257, 19.249], [-18.113, 10.563, 19.06], [-17.012, 7.322, 19.248], [-15.79, 13.119, 19.11], [-21.666, 11.374, 19.156], [-20.559, 8.13, 19.218], [-19.368, 13.902, 19.019], [-24.043, 8.904, 19.177], [-22.943, 5.568, 19.027], [-14.305, 11.939, 22.119], [-13.128, 8.61, 22.119], [-11.952, 5.281, 22.119], [-17.836, 12.771, 22.119], [-16.659, 9.442, 22.119], [-15.482, 6.113, 22.119], [-21.367, 13.603, 22.119], [-20.19, 10.274, 22.119], [-19.013, 6.946, 22.119], [-23.721, 11.107, 22.119], [-22.544, 7.778, 22.119], [-15.09, 8.055, 24.979], [-13.913, 13.881, 24.979], [-12.736, 10.552, 24.979], [-18.621, 8.887, 24.979], [-17.444, 5.559, 24.979], [-16.267, 11.384, 24.979], [-22.152, 9.72, 24.979], [-20.975, 6.391, 24.979], [-19.798, 12.216, 24.979], [-24.505, 7.223, 24.979], [-23.328, 13.048, 24.979]]}, "structure_relaxed_by_DFT": {"cell_angstrom": [[0.0, 9.154, 0.0], [-12.946, 0.0, 0.0], [0.0, 0.0, 30.479]], "elements": ["Zr", "Zr", "Zr", "Zr", "Zr", "Zr", "Zr", "Zr", "N", "N", "N", "N", "N", "N", "N", "N", "Zr", "Zr", "Zr", "Zr", "Zr", "Zr", "Zr", "Zr", "N", "N", "N", "N", "N", "N", "N", "N", "Zr", "Zr", "Zr", "Zr", "Zr", "Zr", "Zr", "Zr", "N", "N", "N", "N", "N", "N", "N", "N", "Zr", "Zr", "Zr", "Zr", "Zr", "Zr", "Zr", "Zr", "N", "N", "N", "N", "N", "N", "N", "N", "Zr", "Zr", "Zr", "Zr", "Zr", "Zr", "Zr", "Zr", "N", "N", "N", "N", "N", "N", "N", "N", "Zr", "Zr", "Zr", "Zr", "Zr", "Zr", "Zr", "Zr", "N", "N", "N", "N", "N", "N", "N", "N", "Pb", "Pb", "Pb", "Pb", "Pb", "Pb", "Pb", "Pb", "Pb", "Pb", "Pb", "Pb", "Pb", "Pb", "Pb", "Pb", "Pb", "Pb", "Pb", "Pb", "Pb", "Pb", "Pb", "Pb", "Pb", "Pb", "Pb", "Pb", "Pb", "Pb", "Pb", "Pb", "Pb", "Pb", "Pb", "Pb", "Pb", "Pb", "Pb", "Pb", "Pb", "Pb", "Pb", "Pb"], "positions_angstrom": [[-8.09, 2.29, 5.529], [-8.09, 6.868, 5.529], [-4.854, 2.29, 5.529], [-4.854, 6.868, 5.529], [-1.617, 2.29, 5.529], [-1.617, 6.868, 5.529], [-11.327, 2.29, 5.529], [-11.327, 6.868, 5.529], [-8.091, 0.0, 5.5], [-8.091, 4.578, 5.5], [-4.854, 0.0, 5.5], [-4.854, 4.578, 5.5], [-1.617, 0.0, 5.5], [-1.617, 4.578, 5.5], [-11.327, 0.0, 5.5], [-11.327, 4.578, 5.5], [-9.708, 0.001, 6.931], [-9.708, 4.578, 6.931], [-6.472, 0.001, 6.931], [-6.472, 4.578, 6.931], [-3.235, 0.001, 6.931], [-3.235, 4.578, 6.931], [-12.945, 0.001, 6.931], [-12.945, 4.578, 6.931], [-9.709, 2.29, 6.994], [-9.709, 6.867, 6.994], [-6.472, 2.29, 6.994], [-6.472, 6.867, 6.994], [-3.236, 2.29, 6.994], [-3.236, 6.867, 6.994], [-12.945, 2.29, 6.994], [-12.945, 6.867, 6.994], [-8.091, 2.289, 8.634], [-8.091, 6.866, 8.634], [-4.855, 2.289, 8.634], [-4.855, 6.866, 8.634], [-1.618, 2.289, 8.634], [-1.618, 6.866, 8.634], [-11.328, 2.289, 8.634], [-11.328, 6.866, 8.634], [-8.091, 0.0, 8.634], [-8.091, 4.577, 8.634], [-4.855, 0.0, 8.634], [-4.855, 4.577, 8.634], [-1.618, 0.0, 8.634], [-1.618, 4.577, 8.634], [-11.328, 0.0, 8.634], [-11.328, 4.577, 8.634], [-9.709, 0.011, 10.294], [-9.706, 4.573, 10.294], [-6.472, 0.006, 10.3], [-6.47, 4.578, 10.301], [-3.24, 0.005, 10.302], [-3.237, 4.577, 10.302], [-0.005, 0.009, 10.295], [-0.001, 4.573, 10.298], [-9.703, 2.293, 10.249], [-9.706, 6.868, 10.249], [-6.469, 2.293, 10.263], [-6.481, 6.869, 10.255], [-3.24, 2.292, 10.266], [-3.228, 6.868, 10.256], [-0.008, 2.292, 10.251], [-0.004, 6.867, 10.251], [-8.084, 2.296, 11.952], [-8.108, 6.874, 11.964], [-4.855, 2.295, 11.974], [-4.857, 6.871, 11.95], [-1.627, 2.29, 11.958], [-1.602, 6.87, 11.964], [-11.329, 2.294, 11.926], [-11.327, 6.872, 11.908], [-8.093, 0.006, 11.922], [-8.083, 4.584, 11.922], [-4.859, -0.0, 11.93], [-4.852, 4.587, 11.931], [-1.625, 0.003, 11.922], [-1.616, 4.581, 11.931], [-11.335, 0.005, 11.906], [-11.324, 4.582, 11.914], [-9.728, 0.057, 13.456], [-9.706, 4.546, 13.463], [-6.482, -0.017, 13.474], [-6.471, 4.631, 13.48], [-3.238, -0.041, 13.476], [-3.229, 4.627, 13.486], [-12.947, 0.044, 13.459], [-12.932, 4.535, 13.478], [-9.703, 2.296, 13.326], [-9.745, 6.868, 13.344], [-6.468, 2.287, 13.38], [-6.484, 6.876, 13.319], [-3.244, 2.298, 13.378], [-3.228, 6.866, 13.321], [-12.951, 2.306, 13.332], [-12.911, 6.864, 13.347], [-14.51, 8.455, 16.112], [-14.369, 14.264, 16.174], [-11.479, 9.978, 16.102], [-17.887, 8.601, 16.147], [-17.686, 5.316, 16.16], [-16.06, 11.389, 15.924], [-21.25, 8.775, 16.129], [-21.058, 5.486, 16.098], [-19.578, 11.582, 15.951], [-24.298, 6.908, 15.442], [-24.061, 13.004, 16.163], [-14.647, 9.803, 18.957], [-13.514, 6.512, 19.004], [-12.294, 12.26, 19.083], [-18.079, 10.605, 18.906], [-17.055, 7.311, 19.045], [-15.793, 13.138, 18.919], [-21.671, 11.387, 18.866], [-20.574, 8.2, 19.085], [-19.433, 13.903, 18.868], [-24.064, 8.881, 18.994], [-22.983, 5.62, 18.835], [-14.295, 11.874, 21.862], [-13.118, 8.545, 21.862], [-11.941, 5.216, 21.862], [-17.826, 12.706, 21.862], [-16.649, 9.377, 21.862], [-15.472, 6.048, 21.862], [-21.357, 13.538, 21.862], [-20.18, 10.209, 21.862], [-19.003, 6.88, 21.862], [-23.711, 11.041, 21.862], [-22.534, 7.712, 21.862], [-15.08, 7.99, 24.723], [-13.903, 13.815, 24.723], [-12.726, 10.486, 24.723], [-18.611, 8.822, 24.723], [-17.434, 5.493, 24.723], [-16.257, 11.319, 24.723], [-22.141, 9.654, 24.723], [-20.964, 6.326, 24.723], [-19.788, 12.151, 24.723], [-24.495, 7.158, 24.723], [-23.318, 12.983, 24.723]]}, "work_of_adhesion_is_capped": "The calculated work to part is larger than the metal's own work of cohesion, so the work of adhesion is the latter. The work to part is the interface's, and a margin of under about 0.1 J/m² doesn't settle which would break first.", "notes_on_the_results": {"warnings": ["The first layer's atoms have moved sideways against one another by 0.7 Å in rms, so that layer has turned or rearranged under the rest of the film, and the results are for that structure. In PET-MAD this placing takes 1.48 J/m² to part, against a median of 1.48 for all 16."]}, "run_times": ["search of a film's placings with PET-MAD (140 atoms): 91 s on 16 vCPUs (AMD EPYC).", "r²SCAN+rVV10 relaxation of a slab, 5 runs (44 to 140 atoms): 38 to 1,117 s each on 16 vCPUs (AMD EPYC, Intel Xeon)."]}